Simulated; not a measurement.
{"material": "amorphous Ga₂Ti₂O₇ on GaN", "family": "amorphous insulators on GaN and silicon carbide", "design": {"channel": "GaN", "host": "Ti", "guest": "Ga", "share": 0.5, "nitrogen": 0}, "what": "one periodic stack of amorphous Ga₂Ti₂O₇ and GaN(0001), with two interfaces", "formula": "Ga142Ti22H18N120O86", "method": "Quenched from the melt with the learned potential PET-MAD, and partly relaxed in r²SCAN with the channel's inner planes held. The barriers use this stack's line-up, HSE06 edges for the channel, and dielectric-dependent PBE0 edges for the vibrating glass. The channel is two mirrored halves, whose backs are capped with hydrogen and face each other across a gap.", "check_against_measurements": {"summary": "Barriers for holes were compared with 18 photoemission values from three groups, mostly of simple oxides on GaN. A change of insulator within one group's values was 0.63 eV off, against 1.03 eV for predicting no change, but among the metal oxides alone it was hardly better than predicting no change. Barriers for electrons failed the same check (1.6 eV off, no better than no change), and oxynitrides, the interface's own dipole and the other properties are unchecked.", "properties": {"barrier for holes": {"bar": "missed, with an error in a change of 0.63 eV, where 0.5 was allowed and predicting no change gives 1.03", "least_change_taken_as_resolved": "0.65 eV"}}, "failed": {"barrier for electrons": "an error in a change of 1.63 eV, against a bar of 0.50 and 1.60 for predicting no change"}}, "known_limit": "Against 12 measured cases on GaN and SiC, ten of this method's conduction edges were within about 0.8 eV, as often high as low. MgO's was about 3 eV too low, and that of an oxide of Al and Ti 1.5 eV too high. So a change in the barrier for electrons between insulators was no better than predicting none.", "caveats": ["By our own rule, a cell is partly crystallised if its cations' strongest Bragg peak is over half a perfect crystal's. Glassy ones have 0.15 to 0.4 of it, and some lie between.", "The hybrid's gaps of these glasses can miss those of real films by about 2 eV either way. Silica's is 9.9 eV against a measured 8.9 (Afanas'ev and Stesmans, 2000), and MgO's barriers on GaN are 2.3 eV for holes and 0.1 for electrons, against a measured 1.2 and 2.8 (Supardan and colleagues, 2019)."], "against_photoemission": "This very pair wasn't compared. In the check's Ga₂O₃ on GaN, the insulator's conduction edge over the channel's valence edge is 0.38 eV below one group's measured value, and the barrier for holes is within 0.1 eV of one group's measured value. In the check's TiO₂ on GaN, the insulator's conduction edge over the channel's valence edge is 0.53 eV above one group's measured value, and the barrier for holes is 0.34 eV above one group's measured value. This design may miss by another amount.", "quench_ps": 14.1, "partly_crystallised": false, "strongest_bragg_peak_of_the_cations": 0.221, "barriers_ev": {"electrons": 1.372, "holes": 0.836}, "r2scan_gap_at_one_k_point_ev": 2.068, "largest_force_left_ev_angstrom": 0.08, "structure_from_learned_potential": {"lattice_angstrom": [[9.567, 5.524, 0.0], [-9.567, 5.524, 0.0], [0.0, 0.0, 48.433]], "sites_fractional": [["Ga", 0.9964, 0.5011, 0.5782], ["Ga", 0.1659, 0.8299, 0.5794], ["Ga", 0.997, 0.9986, 0.5767], ["Ga", 0.1585, 0.3319, 0.5781], ["Ga", 0.3332, 0.6655, 0.5791], ["Ga", 0.3298, 0.1687, 0.58], ["Ga", 0.498, 0.4974, 0.5786], ["Ga", 0.6614, 0.8277, 0.5803], ["Ga", 0.4974, 0.9982, 0.5786], ["Ga", 0.6632, 0.33, 0.5784], ["Ga", 0.8325, 0.666, 0.5791], ["Ga", 0.8242, 0.164, 0.5797], ["N", 0.1668, 0.6641, 0.5655], ["N", 0.3302, 0.0009, 0.5672], ["N", 0.164, 0.1674, 0.5657], ["N", 0.3294, 0.497, 0.5665], ["N", 0.4989, 0.8318, 0.566], ["N", 0.4965, 0.331, 0.5657], ["N", 0.6654, 0.6644, 0.5659], ["N", 0.8267, 0.9978, 0.5667], ["N", 0.6616, 0.1643, 0.5652], ["N", 0.8284, 0.4989, 0.5659], ["N", 0.0004, 0.8318, 0.5656], ["N", 0.9918, 0.331, 0.5658], ["Ga", 0.1671, 0.6663, 0.5255], ["Ga", 0.3329, 0.0004, 0.5261], ["Ga", 0.1671, 0.1671, 0.5254], ["Ga", 0.333, 0.4998, 0.5258], ["Ga", 0.5003, 0.8331, 0.5257], ["Ga", 0.4995, 0.3329, 0.5256], ["Ga", 0.6669, 0.6667, 0.5257], ["Ga", 0.8316, 0.9997, 0.5259], ["Ga", 0.6663, 0.1664, 0.5253], ["Ga", 0.8325, 0.5, 0.5255], ["Ga", 0.0003, 0.8327, 0.5254], ["Ga", 0.9986, 0.3327, 0.5256], ["N", 0.0, 0.5, 0.5125], ["N", 0.1667, 0.8333, 0.5125], ["N", 0.0, 0.0, 0.5125], ["N", 0.1667, 0.3333, 0.5125], ["N", 0.3333, 0.6667, 0.5125], ["N", 0.3333, 0.1667, 0.5125], ["N", 0.5, 0.5, 0.5125], ["N", 0.6667, 0.8333, 0.5125], ["N", 0.5, 0.0, 0.5125], ["N", 0.6667, 0.3333, 0.5125], ["N", 0.8333, 0.6667, 0.5125], ["N", 0.8333, 0.1667, 0.5125], ["Ga", 0.0, 0.5, 0.4721], ["Ga", 0.1667, 0.8333, 0.4721], ["Ga", 0.0, 0.0, 0.4721], ["Ga", 0.1667, 0.3333, 0.4721], ["Ga", 0.3333, 0.6667, 0.4721], ["Ga", 0.3333, 0.1667, 0.4721], ["Ga", 0.5, 0.5, 0.4721], ["Ga", 0.6667, 0.8333, 0.4721], ["Ga", 0.5, 0.0, 0.4721], ["Ga", 0.6667, 0.3333, 0.4721], ["Ga", 0.8333, 0.6667, 0.4721], ["Ga", 0.8333, 0.1667, 0.4721], ["N", 0.1667, 0.6667, 0.4588], ["N", 0.3333, 1.0, 0.4588], ["N", 0.1667, 0.1667, 0.4588], ["N", 0.3333, 0.5, 0.4588], ["N", 0.5, 0.8333, 0.4588], ["N", 0.5, 0.3333, 0.4588], ["N", 0.6667, 0.6667, 0.4588], ["N", 0.8333, 1.0, 0.4588], ["N", 0.6667, 0.1667, 0.4588], ["N", 0.8333, 0.5, 0.4588], ["N", 0.0, 0.8333, 0.4588], ["N", 1.0, 0.3333, 0.4588], ["Ga", 0.1667, 0.6667, 0.4184], ["Ga", 0.3333, 1.0, 0.4184], ["Ga", 0.1667, 0.1667, 0.4184], ["Ga", 0.3333, 0.5, 0.4184], ["Ga", 0.5, 0.8333, 0.4184], ["Ga", 0.5, 0.3333, 0.4184], ["Ga", 0.6667, 0.6667, 0.4184], ["Ga", 0.8333, 1.0, 0.4184], ["Ga", 0.6667, 0.1667, 0.4184], ["Ga", 0.8333, 0.5, 0.4184], ["Ga", 0.0, 0.8333, 0.4184], ["Ga", 1.0, 0.3333, 0.4184], ["N", 0.0, 0.5, 0.4052], ["N", 0.1667, 0.8333, 0.4052], ["N", 0.0, 0.0, 0.4052], ["N", 0.1667, 0.3333, 0.4052], ["N", 0.3333, 0.6667, 0.4052], ["N", 0.3333, 0.1667, 0.4052], ["N", 0.5, 0.5, 0.4052], ["N", 0.6667, 0.8333, 0.4052], ["N", 0.5, 0.0, 0.4052], ["N", 0.6667, 0.3333, 0.4052], ["N", 0.8333, 0.6667, 0.4052], ["N", 0.8333, 0.1667, 0.4052], ["Ga", 0.0, 0.5, 0.3648], ["Ga", 0.1667, 0.8333, 0.3648], ["Ga", 0.0, 0.0, 0.3648], ["Ga", 0.1667, 0.3333, 0.3648], ["Ga", 0.3333, 0.6667, 0.3648], ["Ga", 0.3333, 0.1667, 0.3648], ["Ga", 0.5, 0.5, 0.3648], ["Ga", 0.6667, 0.8333, 0.3648], ["Ga", 0.5, 0.0, 0.3648], ["Ga", 0.6667, 0.3333, 0.3648], ["Ga", 0.8333, 0.6667, 0.3648], ["Ga", 0.8333, 0.1667, 0.3648], ["N", 0.1667, 0.6667, 0.3516], ["N", 0.3333, 1.0, 0.3516], ["N", 0.1667, 0.1667, 0.3516], ["N", 0.3333, 0.5, 0.3516], ["N", 0.5, 0.8333, 0.3516], ["N", 0.5, 0.3333, 0.3516], ["N", 0.6667, 0.6667, 0.3516], ["N", 0.8333, 1.0, 0.3516], ["N", 0.6667, 0.1667, 0.3516], ["N", 0.8333, 0.5, 0.3516], ["N", 0.0, 0.8333, 0.3516], ["N", 1.0, 0.3333, 0.3516], ["H", 0.3333, 1.0, 0.3305], ["H", 0.1667, 0.1667, 0.3305], ["H", 0.3333, 0.5, 0.3305], ["H", 0.5, 0.8333, 0.3305], ["H", 0.6667, 0.6667, 0.3305], ["H", 0.6667, 0.1667, 0.3305], ["H", 0.8333, 0.5, 0.3305], ["H", 0.0, 0.8333, 0.3305], ["H", 1.0, 0.3333, 0.3305], ["Ga", 0.9962, 0.5007, 0.9997], ["Ga", 0.1592, 0.8304, 0.9998], ["Ga", 0.0032, 0.0032, 0.0012], ["Ga", 0.1704, 0.3326, 0.999], ["Ga", 0.3274, 0.6654, 0.9998], ["Ga", 0.3328, 0.1662, 0.998], ["Ga", 0.5014, 0.5067, 0.999], ["Ga", 0.6673, 0.8335, 0.9995], ["Ga", 0.4984, 0.999, 0.0004], ["Ga", 0.6655, 0.3331, 0.9989], ["Ga", 0.8298, 0.6683, 0.0028], ["Ga", 0.8301, 0.1658, 0.9993], ["N", 0.1607, 0.666, 0.0135], ["N", 0.3286, 0.9973, 0.0123], ["N", 0.1711, 0.1688, 0.0137], ["N", 0.3326, 0.5, 0.0134], ["N", 0.499, 0.8323, 0.0123], ["N", 0.4989, 0.3355, 0.0114], ["N", 0.664, 0.6686, 0.0145], ["N", 0.833, 0.0026, 0.013], ["N", 0.666, 0.1667, 0.0133], ["N", 0.8294, 0.4985, 0.0138], ["N", 0.9974, 0.8353, 0.0144], ["N", 0.0004, 0.3335, 0.0111], ["Ga", 0.1659, 0.6666, 0.0535], ["Ga", 0.3324, 0.9999, 0.053], ["Ga", 0.1681, 0.1675, 0.0535], ["Ga", 0.3335, 0.4999, 0.0532], ["Ga", 0.4999, 0.8329, 0.0531], ["Ga", 0.4998, 0.3338, 0.0525], ["Ga", 0.6657, 0.6667, 0.0541], ["Ga", 0.8331, 0.0003, 0.0534], ["Ga", 0.667, 0.1669, 0.0535], ["Ga", 0.8327, 0.4992, 0.0538], ["Ga", 0.0003, 0.834, 0.0541], ["Ga", 0.0005, 0.3333, 0.0527], ["N", 0.0, 0.5, 0.0668], ["N", 0.1667, 0.8333, 0.0668], ["N", 0.0, 0.0, 0.0668], ["N", 0.1667, 0.3333, 0.0668], ["N", 0.3333, 0.6667, 0.0668], ["N", 0.3333, 0.1667, 0.0668], ["N", 0.5, 0.5, 0.0668], ["N", 0.6667, 0.8333, 0.0668], ["N", 0.5, 0.0, 0.0668], ["N", 0.6667, 0.3333, 0.0668], ["N", 0.8333, 0.6667, 0.0668], ["N", 0.8333, 0.1667, 0.0668], ["Ga", 0.0, 0.5, 0.1072], ["Ga", 0.1667, 0.8333, 0.1072], ["Ga", 0.0, 0.0, 0.1072], ["Ga", 0.1667, 0.3333, 0.1072], ["Ga", 0.3333, 0.6667, 0.1072], ["Ga", 0.3333, 0.1667, 0.1072], ["Ga", 0.5, 0.5, 0.1072], ["Ga", 0.6667, 0.8333, 0.1072], ["Ga", 0.5, 0.0, 0.1072], ["Ga", 0.6667, 0.3333, 0.1072], ["Ga", 0.8333, 0.6667, 0.1072], ["Ga", 0.8333, 0.1667, 0.1072], ["N", 0.1667, 0.6667, 0.1205], ["N", 0.3333, 1.0, 0.1205], ["N", 0.1667, 0.1667, 0.1205], ["N", 0.3333, 0.5, 0.1205], ["N", 0.5, 0.8333, 0.1205], ["N", 0.5, 0.3333, 0.1205], ["N", 0.6667, 0.6667, 0.1205], ["N", 0.8333, 1.0, 0.1205], ["N", 0.6667, 0.1667, 0.1205], ["N", 0.8333, 0.5, 0.1205], ["N", 0.0, 0.8333, 0.1205], ["N", 1.0, 0.3333, 0.1205], ["Ga", 0.1667, 0.6667, 0.1609], ["Ga", 0.3333, 1.0, 0.1609], ["Ga", 0.1667, 0.1667, 0.1609], ["Ga", 0.3333, 0.5, 0.1609], ["Ga", 0.5, 0.8333, 0.1609], ["Ga", 0.5, 0.3333, 0.1609], ["Ga", 0.6667, 0.6667, 0.1609], ["Ga", 0.8333, 1.0, 0.1609], ["Ga", 0.6667, 0.1667, 0.1609], ["Ga", 0.8333, 0.5, 0.1609], ["Ga", 0.0, 0.8333, 0.1609], ["Ga", 1.0, 0.3333, 0.1609], ["N", 0.0, 0.5, 0.1741], ["N", 0.1667, 0.8333, 0.1741], ["N", 0.0, 0.0, 0.1741], ["N", 0.1667, 0.3333, 0.1741], ["N", 0.3333, 0.6667, 0.1741], ["N", 0.3333, 0.1667, 0.1741], ["N", 0.5, 0.5, 0.1741], ["N", 0.6667, 0.8333, 0.1741], ["N", 0.5, 0.0, 0.1741], ["N", 0.6667, 0.3333, 0.1741], ["N", 0.8333, 0.6667, 0.1741], ["N", 0.8333, 0.1667, 0.1741], ["Ga", 0.0, 0.5, 0.2145], ["Ga", 0.1667, 0.8333, 0.2145], ["Ga", 0.0, 0.0, 0.2145], ["Ga", 0.1667, 0.3333, 0.2145], ["Ga", 0.3333, 0.6667, 0.2145], ["Ga", 0.3333, 0.1667, 0.2145], ["Ga", 0.5, 0.5, 0.2145], ["Ga", 0.6667, 0.8333, 0.2145], ["Ga", 0.5, 0.0, 0.2145], ["Ga", 0.6667, 0.3333, 0.2145], ["Ga", 0.8333, 0.6667, 0.2145], ["Ga", 0.8333, 0.1667, 0.2145], ["N", 0.1667, 0.6667, 0.2277], ["N", 0.3333, 1.0, 0.2277], ["N", 0.1667, 0.1667, 0.2277], ["N", 0.3333, 0.5, 0.2277], ["N", 0.5, 0.8333, 0.2277], ["N", 0.5, 0.3333, 0.2277], ["N", 0.6667, 0.6667, 0.2277], ["N", 0.8333, 1.0, 0.2277], ["N", 0.6667, 0.1667, 0.2277], ["N", 0.8333, 0.5, 0.2277], ["N", 0.0, 0.8333, 0.2277], ["N", 1.0, 0.3333, 0.2277], ["H", 0.3333, 1.0, 0.2488], ["H", 0.1667, 0.1667, 0.2488], ["H", 0.3333, 0.5, 0.2488], ["H", 0.5, 0.8333, 0.2488], ["H", 0.6667, 0.6667, 0.2488], ["H", 0.6667, 0.1667, 0.2488], ["H", 0.8333, 0.5, 0.2488], ["H", 0.0, 0.8333, 0.2488], ["H", 1.0, 0.3333, 0.2488], ["O", 0.0112, 0.1368, 0.9184], ["O", 0.9994, 0.8257, 0.8812], ["O", 0.7282, 0.0265, 0.8192], ["Ti", 0.6207, 0.1101, 0.6417], ["Ti", 0.8111, 0.3043, 0.9392], ["Ga", 0.9171, 0.1029, 0.8298], ["Ga", 0.1198, 0.5266, 0.9024], ["O", 0.5141, 0.5577, 0.9615], ["O", 0.5471, 0.6482, 0.814], ["O", 0.4724, 0.0302, 0.7175], ["Ti", 0.7887, 0.7701, 0.7354], ["Ga", 0.5694, 0.2809, 0.7875], ["O", 0.3267, 0.4875, 0.6606], ["Ga", 0.1875, 0.7798, 0.8356], ["O", 0.2428, 0.0452, 0.702], ["O", 0.8033, 0.1845, 0.6181], ["O", 0.6131, 0.632, 0.7559], ["Ti", 0.5158, 0.3355, 0.6372], ["Ga", 0.3815, 0.629, 0.8282], ["O", 0.5707, 0.3328, 0.7109], ["O", 0.9199, 0.2792, 0.8262], ["O", 0.1489, 0.021, 0.911], ["O", 0.5265, 0.0927, 0.7971], ["O", 0.0704, 0.4943, 0.7582], ["O", 0.5564, 0.8552, 0.7736], ["Ti", 0.6586, 0.32, 0.8772], ["O", 0.6599, 0.3026, 0.9612], ["O", 0.3621, 0.789, 0.8242], ["O", 0.8148, 0.8727, 0.9168], ["O", 0.3825, 0.8773, 0.6671], ["O", 0.9962, 0.0011, 0.6149], ["O", 0.9515, 0.3807, 0.9154], ["Ga", 0.7277, 0.4724, 0.6919], ["O", 0.635, 0.3061, 0.6164], ["Ga", 0.0888, 0.7408, 0.7838], ["Ga", 0.1456, 0.1669, 0.6309], ["O", 0.8131, 0.6617, 0.9649], ["O", 0.2871, 0.6358, 0.9636], ["O", 0.8337, 0.8406, 0.7744], ["Ti", 0.0458, 0.9633, 0.6811], ["O", 0.2645, 0.773, 0.771], ["O", 0.8831, 0.5456, 0.6684], ["Ga", 0.1492, 0.9145, 0.7299], ["Ti", 0.4786, 0.1286, 0.9409], ["O", 0.1342, 0.6332, 0.6596], ["Ga", 0.9714, 0.3359, 0.6309], ["O", 0.3375, 0.1557, 0.9589], ["O", 0.5088, 0.1799, 0.661], ["O", 0.498, 0.0145, 0.9627], ["Ti", 0.1808, 0.1757, 0.9354], ["Ti", 0.6998, 0.6921, 0.9383], ["Ga", 0.8648, 0.0149, 0.9457], ["O", 0.759, 0.3217, 0.782], ["O", 0.9825, 0.4965, 0.6161], ["O", 0.6716, 0.0275, 0.6665], ["O", 0.1114, 0.3032, 0.6161], ["O", 0.0233, 0.0391, 0.9641], ["O", 0.3971, 0.7256, 0.7194], ["O", 0.1139, 0.1339, 0.6669], ["O", 0.3992, 0.4552, 0.7167], ["Ti", 0.3686, 0.8616, 0.7037], ["Ti", 0.9659, 0.6502, 0.9444], ["O", 0.6521, 0.2092, 0.8488], ["O", 0.8232, 0.4698, 0.8733], ["Ga", 0.8488, 0.6472, 0.8796], ["O", 0.8497, 0.8927, 0.6669], ["O", 0.8667, 0.6935, 0.6174], ["O", 0.2105, 0.3334, 0.9612], ["Ti", 0.0697, 0.4622, 0.8307], ["O", 0.2218, 0.4813, 0.8148], ["Ga", 0.2214, 0.6444, 0.7406], ["O", 0.6662, 0.7949, 0.6181], ["Ti", 0.542, 0.4631, 0.7362], ["Ti", 0.5771, 0.5196, 0.8391], ["Ga", 0.6878, 0.8816, 0.6815], ["O", 0.4999, 0.4899, 0.6168], ["O", 0.9401, 0.4881, 0.9615], ["O", 0.58, 0.3954, 0.8161], ["O", 0.0627, 0.6136, 0.8163], ["O", 0.8256, 0.16, 0.9587], ["O", 0.5053, 0.9897, 0.6167], ["Ti", 0.4188, 0.4696, 0.8932], ["Ti", 0.9993, 0.666, 0.6416], ["O", 0.1271, 0.5297, 0.8647], ["Ti", 0.3597, 0.5593, 0.6939], ["O", 0.4172, 0.5338, 0.8574], ["O", 0.0512, 0.8378, 0.659], ["O", 0.7242, 0.5979, 0.7164], ["O", 0.4856, 0.3268, 0.7613], ["Ga", 0.0146, 0.9421, 0.7921], ["O", 0.3694, 0.0025, 0.915], ["O", 0.2514, 0.8662, 0.8676], ["O", 0.654, 0.2371, 0.9126], ["O", 0.6081, 0.4597, 0.6622], ["O", 0.1013, 0.6839, 0.9136], ["O", 0.0926, 0.8507, 0.8142], ["O", 0.8747, 0.4429, 0.7161], ["O", 0.2845, 0.5218, 0.9107], ["Ga", 0.6393, 0.7609, 0.7842], ["O", 0.9623, 0.338, 0.668], ["O", 0.5654, 0.6066, 0.9108], ["O", 0.9378, 0.0444, 0.8634], ["O", 0.3189, 0.3051, 0.9129], ["O", 0.1694, 0.7923, 0.6164], ["O", 0.9733, 0.8775, 0.7167], ["O", 0.032, 0.0981, 0.8048], ["Ga", 0.4811, 0.6236, 0.6377], ["O", 0.7219, 0.8621, 0.718], ["Ti", 0.7131, 0.1764, 0.8164], ["Ga", 0.437, 0.8925, 0.7906], ["Ga", 0.3335, 0.5178, 0.9481], ["Ti", 0.971, 0.9764, 0.8934], ["O", 0.8183, 0.6309, 0.9177], ["Ga", 0.8435, 0.8416, 0.631], ["Ti", 0.0166, 0.4908, 0.6873], ["O", 0.7091, 0.8476, 0.9619], ["O", 0.3192, 0.2007, 0.6183], ["O", 0.7416, 0.6498, 0.8511], ["O", 0.5333, 0.7127, 0.6723], ["O", 0.9269, 0.6285, 0.7638], ["O", 0.1731, 0.5164, 0.7067], ["O", 0.1818, 0.7719, 0.718], ["Ga", 0.4436, 0.1573, 0.6983], ["Ga", 0.2926, 0.7669, 0.6383], ["O", 0.3639, 0.6765, 0.6174], ["Ti", 0.8962, 0.4573, 0.7556], ["Ti", 0.1945, 0.8791, 0.9005], ["O", 0.5377, 0.3964, 0.8735], ["O", 0.0967, 0.7907, 0.9633], ["O", 0.1291, 0.9239, 0.7659]]}, "structure_after_r2scan": {"lattice_angstrom": [[9.567, 5.524, 0.0], [-9.567, 5.524, 0.0], [0.0, 0.0, 48.433]], "sites_fractional": [["Ga", 0.9985, 0.5005, 0.5785], ["Ga", 0.1678, 0.8293, 0.5797], ["Ga", 0.9995, 0.9986, 0.5771], ["Ga", 0.1605, 0.3314, 0.5785], ["Ga", 0.3353, 0.6649, 0.5796], ["Ga", 0.3323, 0.1688, 0.5803], ["Ga", 0.5004, 0.497, 0.5789], ["Ga", 0.6638, 0.8276, 0.5806], ["Ga", 0.4995, 0.9977, 0.5791], ["Ga", 0.6651, 0.33, 0.5786], ["Ga", 0.8344, 0.6655, 0.5796], ["Ga", 0.8263, 0.1641, 0.5801], ["N", 0.1688, 0.6635, 0.5657], ["N", 0.3322, 0.0006, 0.5674], ["N", 0.1662, 0.1672, 0.5658], ["N", 0.3314, 0.4966, 0.5667], ["N", 0.5008, 0.8313, 0.5662], ["N", 0.4985, 0.3307, 0.5657], ["N", 0.6675, 0.6642, 0.566], ["N", 0.8291, 0.9981, 0.5669], ["N", 0.6634, 0.1639, 0.5654], ["N", 0.8307, 0.4988, 0.5661], ["N", 0.0023, 0.8315, 0.5658], ["N", 0.9939, 0.3305, 0.5659], ["Ga", 0.1673, 0.6663, 0.5257], ["Ga", 0.3332, 0.0004, 0.5263], ["Ga", 0.1673, 0.1671, 0.5255], ["Ga", 0.3331, 0.4998, 0.526], ["Ga", 0.5005, 0.8331, 0.5259], ["Ga", 0.4997, 0.3329, 0.5257], ["Ga", 0.6671, 0.6666, 0.5259], ["Ga", 0.8318, 0.9997, 0.5261], ["Ga", 0.6664, 0.1663, 0.5255], ["Ga", 0.8327, 0.5001, 0.5257], ["Ga", 0.0004, 0.8326, 0.5256], ["Ga", 0.9988, 0.3328, 0.5257], ["N", 0.0, 0.5, 0.5125], ["N", 0.1667, 0.8333, 0.5125], ["N", 0.0, 0.0, 0.5125], ["N", 0.1667, 0.3333, 0.5125], ["N", 0.3333, 0.6667, 0.5125], ["N", 0.3333, 0.1667, 0.5125], ["N", 0.5, 0.5, 0.5125], ["N", 0.6667, 0.8333, 0.5125], ["N", 0.5, 0.0, 0.5125], ["N", 0.6667, 0.3333, 0.5125], ["N", 0.8333, 0.6667, 0.5125], ["N", 0.8333, 0.1667, 0.5125], ["Ga", 0.0, 0.5, 0.4721], ["Ga", 0.1667, 0.8333, 0.4721], ["Ga", 0.0, 0.0, 0.4721], ["Ga", 0.1667, 0.3333, 0.4721], ["Ga", 0.3333, 0.6667, 0.4721], ["Ga", 0.3333, 0.1667, 0.4721], ["Ga", 0.5, 0.5, 0.4721], ["Ga", 0.6667, 0.8333, 0.4721], ["Ga", 0.5, 0.0, 0.4721], ["Ga", 0.6667, 0.3333, 0.4721], ["Ga", 0.8333, 0.6667, 0.4721], ["Ga", 0.8333, 0.1667, 0.4721], ["N", 0.1667, 0.6667, 0.4588], ["N", 0.3333, 1.0, 0.4588], ["N", 0.1667, 0.1667, 0.4588], ["N", 0.3333, 0.5, 0.4588], ["N", 0.5, 0.8333, 0.4588], ["N", 0.5, 0.3333, 0.4588], ["N", 0.6667, 0.6667, 0.4588], ["N", 0.8333, 1.0, 0.4588], ["N", 0.6667, 0.1667, 0.4588], ["N", 0.8333, 0.5, 0.4588], ["N", 0.0, 0.8333, 0.4588], ["N", 1.0, 0.3333, 0.4588], ["Ga", 0.1667, 0.6667, 0.4184], ["Ga", 0.3333, 1.0, 0.4184], ["Ga", 0.1667, 0.1667, 0.4184], ["Ga", 0.3333, 0.5, 0.4184], ["Ga", 0.5, 0.8333, 0.4184], ["Ga", 0.5, 0.3333, 0.4184], ["Ga", 0.6667, 0.6667, 0.4184], ["Ga", 0.8333, 1.0, 0.4184], ["Ga", 0.6667, 0.1667, 0.4184], ["Ga", 0.8333, 0.5, 0.4184], ["Ga", 0.0, 0.8333, 0.4184], ["Ga", 1.0, 0.3333, 0.4184], ["N", 0.0, 0.5, 0.4052], ["N", 0.1667, 0.8333, 0.4052], ["N", 0.0, 0.0, 0.4052], ["N", 0.1667, 0.3333, 0.4052], ["N", 0.3333, 0.6667, 0.4052], ["N", 0.3333, 0.1667, 0.4052], ["N", 0.5, 0.5, 0.4052], ["N", 0.6667, 0.8333, 0.4052], ["N", 0.5, 0.0, 0.4052], ["N", 0.6667, 0.3333, 0.4052], ["N", 0.8333, 0.6667, 0.4052], ["N", 0.8333, 0.1667, 0.4052], ["Ga", 0.0, 0.5, 0.3648], ["Ga", 0.1667, 0.8333, 0.3648], ["Ga", 0.0, 0.0, 0.3648], ["Ga", 0.1667, 0.3333, 0.3648], ["Ga", 0.3333, 0.6667, 0.3648], ["Ga", 0.3333, 0.1667, 0.3648], ["Ga", 0.5, 0.5, 0.3648], ["Ga", 0.6667, 0.8333, 0.3648], ["Ga", 0.5, 0.0, 0.3648], ["Ga", 0.6667, 0.3333, 0.3648], ["Ga", 0.8333, 0.6667, 0.3648], ["Ga", 0.8333, 0.1667, 0.3648], ["N", 0.1667, 0.6667, 0.3516], ["N", 0.3333, 1.0, 0.3516], ["N", 0.1667, 0.1667, 0.3516], ["N", 0.3333, 0.5, 0.3516], ["N", 0.5, 0.8333, 0.3516], ["N", 0.5, 0.3333, 0.3516], ["N", 0.6667, 0.6667, 0.3516], ["N", 0.8333, 1.0, 0.3516], ["N", 0.6667, 0.1667, 0.3516], ["N", 0.8333, 0.5, 0.3516], ["N", 0.0, 0.8333, 0.3516], ["N", 1.0, 0.3333, 0.3516], ["H", 0.3333, 1.0, 0.3305], ["H", 0.1667, 0.1667, 0.3305], ["H", 0.3333, 0.5, 0.3305], ["H", 0.5, 0.8333, 0.3305], ["H", 0.6667, 0.6667, 0.3305], ["H", 0.6667, 0.1667, 0.3305], ["H", 0.8333, 0.5, 0.3305], ["H", 0.0, 0.8333, 0.3305], ["H", 1.0, 0.3333, 0.3305], ["Ga", 0.999, 0.5021, 1.0], ["Ga", 0.1623, 0.8324, 1.0], ["Ga", 0.0065, 0.0053, 0.0013], ["Ga", 0.1743, 0.3347, 0.9991], ["Ga", 0.3302, 0.6669, 0.9998], ["Ga", 0.3362, 0.1679, 0.9985], ["Ga", 0.5049, 0.5088, 0.9992], ["Ga", 0.6708, 0.8354, 0.9994], ["Ga", 0.5014, 0.0008, 0.0006], ["Ga", 0.6688, 0.3346, 0.9992], ["Ga", 0.8327, 0.6697, 0.0031], ["Ga", 0.833, 0.1671, 0.9994], ["N", 0.1635, 0.6675, 0.0135], ["N", 0.3318, 0.999, 0.0125], ["N", 0.1744, 0.1709, 0.0138], ["N", 0.3359, 0.502, 0.0135], ["N", 0.5021, 0.8337, 0.0123], ["N", 0.5024, 0.3374, 0.0115], ["N", 0.6674, 0.6708, 0.0145], ["N", 0.8362, 0.0043, 0.0131], ["N", 0.6693, 0.1682, 0.0135], ["N", 0.8324, 0.5001, 0.0139], ["N", 0.0004, 0.8371, 0.0144], ["N", 0.0034, 0.3349, 0.0111], ["Ga", 0.1662, 0.6668, 0.0535], ["Ga", 0.3327, 1.0, 0.0531], ["Ga", 0.1685, 0.1678, 0.0536], ["Ga", 0.3338, 0.5001, 0.0533], ["Ga", 0.5004, 0.8331, 0.053], ["Ga", 0.5002, 0.3341, 0.0526], ["Ga", 0.6659, 0.667, 0.0541], ["Ga", 0.8334, 0.0005, 0.0534], ["Ga", 0.6673, 0.1671, 0.0535], ["Ga", 0.8328, 0.4993, 0.0538], ["Ga", 0.0005, 0.8342, 0.0541], ["Ga", 0.0008, 0.3335, 0.0527], ["N", 0.0, 0.5, 0.0668], ["N", 0.1667, 0.8333, 0.0668], ["N", 0.0, 0.0, 0.0668], ["N", 0.1667, 0.3333, 0.0668], ["N", 0.3333, 0.6667, 0.0668], ["N", 0.3333, 0.1667, 0.0668], ["N", 0.5, 0.5, 0.0668], ["N", 0.6667, 0.8333, 0.0668], ["N", 0.5, 0.0, 0.0668], ["N", 0.6667, 0.3333, 0.0668], ["N", 0.8333, 0.6667, 0.0668], ["N", 0.8333, 0.1667, 0.0668], ["Ga", 0.0, 0.5, 0.1072], ["Ga", 0.1667, 0.8333, 0.1072], ["Ga", 0.0, 0.0, 0.1072], ["Ga", 0.1667, 0.3333, 0.1072], ["Ga", 0.3333, 0.6667, 0.1072], ["Ga", 0.3333, 0.1667, 0.1072], ["Ga", 0.5, 0.5, 0.1072], ["Ga", 0.6667, 0.8333, 0.1072], ["Ga", 0.5, 0.0, 0.1072], ["Ga", 0.6667, 0.3333, 0.1072], ["Ga", 0.8333, 0.6667, 0.1072], ["Ga", 0.8333, 0.1667, 0.1072], ["N", 0.1667, 0.6667, 0.1205], ["N", 0.3333, 1.0, 0.1205], ["N", 0.1667, 0.1667, 0.1205], ["N", 0.3333, 0.5, 0.1205], ["N", 0.5, 0.8333, 0.1205], ["N", 0.5, 0.3333, 0.1205], ["N", 0.6667, 0.6667, 0.1205], ["N", 0.8333, 1.0, 0.1205], ["N", 0.6667, 0.1667, 0.1205], ["N", 0.8333, 0.5, 0.1205], ["N", 0.0, 0.8333, 0.1205], ["N", 1.0, 0.3333, 0.1205], ["Ga", 0.1667, 0.6667, 0.1609], ["Ga", 0.3333, 1.0, 0.1609], ["Ga", 0.1667, 0.1667, 0.1609], ["Ga", 0.3333, 0.5, 0.1609], ["Ga", 0.5, 0.8333, 0.1609], ["Ga", 0.5, 0.3333, 0.1609], ["Ga", 0.6667, 0.6667, 0.1609], ["Ga", 0.8333, 1.0, 0.1609], ["Ga", 0.6667, 0.1667, 0.1609], ["Ga", 0.8333, 0.5, 0.1609], ["Ga", 0.0, 0.8333, 0.1609], ["Ga", 1.0, 0.3333, 0.1609], ["N", 0.0, 0.5, 0.1741], ["N", 0.1667, 0.8333, 0.1741], ["N", 0.0, 0.0, 0.1741], ["N", 0.1667, 0.3333, 0.1741], ["N", 0.3333, 0.6667, 0.1741], ["N", 0.3333, 0.1667, 0.1741], ["N", 0.5, 0.5, 0.1741], ["N", 0.6667, 0.8333, 0.1741], ["N", 0.5, 0.0, 0.1741], ["N", 0.6667, 0.3333, 0.1741], ["N", 0.8333, 0.6667, 0.1741], ["N", 0.8333, 0.1667, 0.1741], ["Ga", 0.0, 0.5, 0.2145], ["Ga", 0.1667, 0.8333, 0.2145], ["Ga", 0.0, 0.0, 0.2145], ["Ga", 0.1667, 0.3333, 0.2145], ["Ga", 0.3333, 0.6667, 0.2145], ["Ga", 0.3333, 0.1667, 0.2145], ["Ga", 0.5, 0.5, 0.2145], ["Ga", 0.6667, 0.8333, 0.2145], ["Ga", 0.5, 0.0, 0.2145], ["Ga", 0.6667, 0.3333, 0.2145], ["Ga", 0.8333, 0.6667, 0.2145], ["Ga", 0.8333, 0.1667, 0.2145], ["N", 0.1667, 0.6667, 0.2277], ["N", 0.3333, 1.0, 0.2277], ["N", 0.1667, 0.1667, 0.2277], ["N", 0.3333, 0.5, 0.2277], ["N", 0.5, 0.8333, 0.2277], ["N", 0.5, 0.3333, 0.2277], ["N", 0.6667, 0.6667, 0.2277], ["N", 0.8333, 1.0, 0.2277], ["N", 0.6667, 0.1667, 0.2277], ["N", 0.8333, 0.5, 0.2277], ["N", 0.0, 0.8333, 0.2277], ["N", 1.0, 0.3333, 0.2277], ["H", 0.3333, 1.0, 0.2488], ["H", 0.1667, 0.1667, 0.2488], ["H", 0.3333, 0.5, 0.2488], ["H", 0.5, 0.8333, 0.2488], ["H", 0.6667, 0.6667, 0.2488], ["H", 0.6667, 0.1667, 0.2488], ["H", 0.8333, 0.5, 0.2488], ["H", 0.0, 0.8333, 0.2488], ["H", 1.0, 0.3333, 0.2488], ["O", 0.0241, 0.1442, 0.9188], ["O", 0.0144, 0.8313, 0.8823], ["O", 0.7492, 0.033, 0.8205], ["Ti", 0.6255, 0.1084, 0.642], ["Ti", 0.8188, 0.3088, 0.9394], ["Ga", 0.9404, 0.1133, 0.8299], ["Ga", 0.1306, 0.5296, 0.903], ["O", 0.5219, 0.5623, 0.9619], ["O", 0.5679, 0.6582, 0.8146], ["O", 0.4839, 0.0315, 0.718], ["Ti", 0.8014, 0.7731, 0.7355], ["Ga", 0.5912, 0.2897, 0.7888], ["O", 0.3393, 0.4842, 0.6613], ["Ga", 0.2091, 0.792, 0.8357], ["O", 0.2543, 0.0459, 0.7015], ["O", 0.8068, 0.1845, 0.6185], ["O", 0.6301, 0.6382, 0.7565], ["Ti", 0.5219, 0.337, 0.6377], ["Ga", 0.4033, 0.6405, 0.8288], ["O", 0.5827, 0.3331, 0.7113], ["O", 0.9414, 0.2876, 0.826], ["O", 0.1611, 0.0269, 0.9118], ["O", 0.5481, 0.101, 0.7976], ["O", 0.089, 0.498, 0.7592], ["O", 0.5791, 0.8654, 0.7742], ["Ti", 0.6726, 0.3258, 0.8776], ["O", 0.667, 0.3057, 0.9615], ["O", 0.3837, 0.8009, 0.8247], ["O", 0.8295, 0.8789, 0.9173], ["O", 0.3909, 0.8798, 0.6672], ["O", 0.0017, 0.0007, 0.6152], ["O", 0.9634, 0.3842, 0.9165], ["Ga", 0.7362, 0.4721, 0.6919], ["O", 0.6392, 0.3073, 0.6164], ["Ga", 0.1092, 0.7483, 0.7843], ["Ga", 0.1508, 0.1668, 0.6314], ["O", 0.8209, 0.6658, 0.9653], ["O", 0.2928, 0.6377, 0.9636], ["O", 0.8528, 0.8465, 0.7742], ["Ti", 0.0534, 0.9618, 0.6812], ["O", 0.2846, 0.7793, 0.7713], ["O", 0.8898, 0.5409, 0.6685], ["Ga", 0.1619, 0.9159, 0.7295], ["Ti", 0.4865, 0.1329, 0.9414], ["O", 0.1419, 0.6335, 0.6597], ["Ga", 0.9758, 0.3349, 0.6315], ["O", 0.345, 0.1585, 0.9596], ["O", 0.5188, 0.1815, 0.6613], ["O", 0.5056, 0.0182, 0.963], ["Ti", 0.1924, 0.1821, 0.936], ["Ti", 0.7109, 0.6988, 0.9387], ["Ga", 0.8739, 0.0209, 0.9456], ["O", 0.7802, 0.3305, 0.7828], ["O", 0.9864, 0.4948, 0.6164], ["O", 0.6785, 0.0277, 0.6668], ["O", 0.1149, 0.3019, 0.6164], ["O", 0.0305, 0.0438, 0.9644], ["O", 0.4101, 0.7267, 0.7196], ["O", 0.1206, 0.1336, 0.6674], ["O", 0.4116, 0.4585, 0.718], ["Ti", 0.3814, 0.8631, 0.7039], ["Ti", 0.974, 0.6546, 0.9447], ["O", 0.6731, 0.2161, 0.8494], ["O", 0.8375, 0.4756, 0.8748], ["Ga", 0.8638, 0.6533, 0.8804], ["O", 0.8565, 0.8905, 0.6671], ["O", 0.8717, 0.6928, 0.6178], ["O", 0.2202, 0.3378, 0.9616], ["Ti", 0.0901, 0.4711, 0.8308], ["O", 0.2443, 0.4924, 0.8155], ["Ga", 0.2372, 0.6485, 0.7413], ["O", 0.6719, 0.796, 0.6183], ["Ti", 0.5578, 0.4681, 0.7369], ["Ti", 0.5948, 0.5277, 0.8398], ["Ga", 0.6962, 0.8818, 0.6818], ["O", 0.5062, 0.4902, 0.617], ["O", 0.9457, 0.492, 0.9619], ["O", 0.6018, 0.4033, 0.8175], ["O", 0.0851, 0.625, 0.8169], ["O", 0.8325, 0.1637, 0.9589], ["O", 0.5072, 0.9876, 0.6171], ["Ti", 0.4327, 0.4745, 0.8935], ["Ti", 0.0049, 0.6629, 0.6419], ["O", 0.139, 0.5307, 0.8654], ["Ti", 0.3696, 0.5583, 0.6946], ["O", 0.4356, 0.5432, 0.8579], ["O", 0.0567, 0.834, 0.6594], ["O", 0.7382, 0.599, 0.7169], ["O", 0.5067, 0.3367, 0.7626], ["Ga", 0.0354, 0.9508, 0.7915], ["O", 0.3778, 0.0052, 0.9159], ["O", 0.2665, 0.8683, 0.8687], ["O", 0.6646, 0.2434, 0.9128], ["O", 0.6147, 0.4608, 0.6627], ["O", 0.1105, 0.686, 0.9141], ["O", 0.1158, 0.8632, 0.8142], ["O", 0.8923, 0.4485, 0.7169], ["O", 0.296, 0.5254, 0.9109], ["Ga", 0.6599, 0.7691, 0.7847], ["O", 0.9722, 0.3366, 0.6686], ["O", 0.5776, 0.6122, 0.9111], ["O", 0.9622, 0.0562, 0.8636], ["O", 0.3348, 0.3113, 0.914], ["O", 0.1746, 0.7915, 0.6166], ["O", 0.9858, 0.8782, 0.7167], ["O", 0.0531, 0.1067, 0.8046], ["Ga", 0.4862, 0.6228, 0.6381], ["O", 0.7337, 0.8646, 0.7181], ["Ti", 0.7342, 0.1824, 0.8171], ["Ga", 0.4582, 0.9011, 0.7908], ["Ga", 0.3431, 0.5223, 0.9482], ["Ti", 0.9869, 0.9833, 0.894], ["O", 0.8289, 0.6359, 0.9182], ["Ga", 0.8486, 0.841, 0.6311], ["Ti", 0.0279, 0.4907, 0.6878], ["O", 0.7172, 0.8522, 0.9619], ["O", 0.3241, 0.2013, 0.6185], ["O", 0.7584, 0.6578, 0.852], ["O", 0.5407, 0.7141, 0.6725], ["O", 0.9471, 0.634, 0.7645], ["O", 0.1849, 0.5179, 0.707], ["O", 0.1957, 0.7732, 0.7185], ["Ga", 0.4546, 0.1578, 0.6986], ["Ga", 0.3007, 0.7706, 0.6384], ["O", 0.3681, 0.675, 0.6179], ["Ti", 0.9149, 0.4626, 0.7563], ["Ti", 0.2048, 0.8816, 0.9012], ["O", 0.553, 0.4032, 0.8741], ["O", 0.1053, 0.7963, 0.9633], ["O", 0.1473, 0.9297, 0.7655]]}, "definitions": "The barrier for holes is the channel's valence edge less the insulator's, and that for electrons is the insulator's conduction edge less the channel's. By our own rule, the glass's valence edge passes over one filled level for every 20 anions, which in oxides usually puts it 0.2 to 0.7 eV under the highest, and with nitrogen can put it further. Its conduction edge passes over up to as many empty levels that are spread over fewer than ten atoms.", "run_times": ["r²SCAN and HSE06 on the channel's crystal (4 atoms): 11 s on 16 vCPUs (Intel Xeon).", "melt, quench and vibrations of the glass with PET-MAD, 6 runs (110 atoms): 2,395 to 4,242 s each on 4 vCPUs (AMD EPYC).", "r²SCAN relaxation of the glass in the DFT code, 6 runs (110 atoms): 220 to 949 s each on 16 vCPUs (AMD EPYC, Intel Xeon).", "levels of the glass in the DFT code, once with HSE06 and twice with dielectric-dependent PBE0, 6 runs (110 atoms): 337 to 811 s each on 16 vCPUs (AMD EPYC, Intel Xeon).", "melt and quench of the insulator on the channel with PET-MAD, 10 runs (298 atoms): 1,313 to 3,995 s each on 16 vCPUs (AMD EPYC).", "r²SCAN relaxation of the stack in the DFT code, 10 runs (388 atoms): 350 to 1,284 s each on 16 vCPUs (AMD EPYC, Intel Xeon)."]}